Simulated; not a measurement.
{"formula": "Na6MnF12", "space_group": "P-1", "property": "Bader charges", "method": {"name": "r²SCAN+U (U = 1.7 eV on Mn), with Bader's analysis of the density", "program": "our DFT code", "known_error": "In our tests on over 100 crystals, our DFT code's and VASP's mean charges of an element differed by 0.01 e in the median, and by about 0.3 e at most, in perchlorates, where our DFT code's match a calculation with all the electrons."}, "notes": ["Sites are numbered by element in the order of the structure's list, and are given only where an element's atoms differ by 0.05 e or more.", "A Bader charge is not an oxidation state: in a salt it's usually smaller, and in an alloy it also counts how the atoms share the space.", "Our own script averages the atoms' charges, and gives any maximum of the density on a bond between two like atoms of a non-metal or metalloid to those atoms.", "The remaining notes are on the crystal's structure and ground state.", "In our tests on five chlorides and bromides, the gap in r²SCAN with a U was up to 1.5 eV too narrow. We have tested no fluoride, whose gap may be several eV too narrow.", "r²SCAN+U can choose the wrong magnetic order, or give one to a crystal that really has none."], "values": {"mean_charges_e": {"Na": 0.91, "Mn": 2.27, "F": -0.64}, "charges_of_unlike_sites_e": {"F1": -0.7, "F2": -0.69, "F3": -0.47, "F4": -0.68, "F5": -0.82, "F6": -0.52}, "mean_basin_volumes_Å3": {"Na": 8.3, "Mn": 6.2, "F": 16.0}}, "structure": {"cell": {"a": 6.28, "b": 6.398, "c": 6.454, "alpha": 101.72, "beta": 93.56, "gamma": 99.99}, "sites": [["Na", "2i", 0.1594, 0.2764, 0.6035], ["Na", "2i", 0.2982, 0.5878, 0.1269], ["Na", "2i", 0.3821, 0.8312, 0.7137], ["Mn", "1a", 0, 0, 0], ["F", "2i", 0.0271, 0.9382, 0.7156], ["F", "2i", 0.0308, 0.2834, 0.9853], ["F", "2i", 0.1309, 0.5656, 0.4408], ["F", "2i", 0.2902, 0.0205, 0.0491], ["F", "2i", 0.4044, 0.5293, 0.8029], ["F", "2i", 0.4757, 0.1453, 0.5954]], "relaxed_in": "r²SCAN+U (U = 1.7 eV on Mn)", "starting_structure": "a calculated one from the Alexandria database"}, "ground_state": {"method": "r²SCAN+U", "program": "our DFT code", "energy_above_hull_meV_per_atom": 26, "magnetic_order": "ferromagnetic"}, "notes_on_the_results": {"notes": ["The remaining notes are on the crystal's structure and ground state.", "The crystal's relaxation began in space group R-3 with 19 atoms in the primitive cell, and didn't keep that symmetry."]}, "run_times": {"this_property": ["Our DFT code, r²SCAN+U single point with Bader charges (19 atoms, 180 k-points, spin-polarised): 57 s on 16 vCPUs (Intel Xeon)."]}}